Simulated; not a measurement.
{"formula": "Ga3Sn5", "space_group": "Cmmm", "property": "Mössbauer parameters", "of": {"nucleus": "119Sn"}, "method": {"name": "r²SCAN", "program": "dft", "known_error": "In our tests its isomer shifts missed 27 measured ones by 0.12 mm/s on average, and its splittings were typically a quarter off, and too large for tin(II)."}, "notes": ["The parameters are for atoms at rest. Velocities are for the γ ray of 23.87 keV. The splitting has the sign of eQVzz, for the excited level's tabulated quadrupole moment Q of −132 mb (Stone, IAEA, INDC(NDS)-0833, 2021). A site's number counts its element's sites in the structure's order.", "The isomer shift is against CaSnO₃ or SnO₂, from the density at the nucleus by a straight line that is fitted to the measured shifts of 27 sites. How well it ranks similar crystals hasn't been tested.", "Spin–orbit coupling is left out, which can move the gradients at and beside Sn. In our tests it moved some heavy elements' by next to nothing, and Bi's in Bi₂Se₃ by over half.", "The remaining notes are on the crystal's structure and ground state.", "r²SCAN puts grey tin, the reference for Sn, about 0.1 eV per atom too far below white tin, the metal (against the real difference in Mehl et al., arXiv:2010.07168). So a metal's formation energy can be about 0.1 eV too high for each Sn atom, as our fit to measured intermetallics also finds, with a wide scatter. That changes its energy above the hull only where elemental Sn is a competing phase."], "structure": {"cell": {"a": 8.979, "b": 10.255, "c": 4.198}, "sites": [["Ga", "2a", 0, 0, 0], ["Ga", "4j", 0, 0.2492, 0.5], ["Sn", "2b", 0.5, 0, 0], ["Sn", "4e", 0.25, 0.25, 0], ["Sn", "4h", 0.2275, 0, 0.5]], "relaxed_in": "r²SCAN", "starting_structure": "a calculated one from the Open Quantum Materials Database"}, "values": {"sites": {"Sn1": {"isomer_shift_mm_per_s": 2.91, "quadrupole_splitting_mm_per_s": -0.32, "Vzz_1e21_V_per_m2": 3.8, "asymmetry": 0.23, "Vzz_axis": "along b"}, "Sn2": {"isomer_shift_mm_per_s": 2.83, "quadrupole_splitting_mm_per_s": -0.37, "Vzz_1e21_V_per_m2": 4.46, "asymmetry": 0.23, "Vzz_axis": "along b"}, "Sn3": {"isomer_shift_mm_per_s": 2.78, "quadrupole_splitting_mm_per_s": -0.43, "Vzz_1e21_V_per_m2": 4.87, "asymmetry": 0.63, "Vzz_axis": "along b"}}, "mean_isomer_shift_mm_per_s": 2.83}, "ground_state": {"method": "r²SCAN", "program": "dft", "energy_above_hull_meV_per_atom": 227, "magnetic_order": "none"}, "notes_on_the_results": {"notes": ["At Sn1, a coarser mesh of k-points changes the quadrupole splitting by 0.02 mm/s.", "At Sn2, a coarser mesh of k-points changes the quadrupole splitting by 0.03 mm/s.", "By Löwdin's projections, Sn1's valence shell holds 1.65 s and 2.22 p electrons, of which the p orbital along the axis of Vzz holds 0.71 electrons, and the two across it 0.76 each on average; Sn2's valence shell holds 1.58 s and 2.22 p electrons, of which the p orbital along the axis of Vzz holds 0.71 electrons, and the two across it 0.76 each on average; Sn3's valence shell holds 1.57 s and 2.25 p electrons, of which the p orbital along the axis of Vzz holds 0.72 electrons, and the two across it 0.77 each on average. These counts move charge from anions to cations, so they compare only between sites with like neighbours, and to about 0.03 electron. In our tests an imbalance of under 0.2 electron followed the gradient poorly. In a few test crystals an s electron was worth about +3.6 mm/s of shift, and a p electron −0.4."]}, "run_times": {"this_property": ["r²SCAN single point with electric field gradients, 2 runs (8 atoms): 10 s (980 k-points) and 16 s (2,000 k-points) on 16 vCPUs (Intel Xeon).", "r²SCAN single point (8 atoms, 480 k-points): 39 s on 4 vCPUs (Intel Xeon).", "Together these used 9.5 vCPU-minutes."]}}